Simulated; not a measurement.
{"formula": "MgSnN2", "space_group": "I-42d", "property": "point defect", "of": {"defect": "Pr on Mg's site"}, "method": {"name": "r²SCAN supercell at one k-point, searched from several starting structures in PBEsol, corrected for its size, and set against HSE06's band edges, with the 4f electrons of Pr held in the core, as many as Pr³⁺ has", "program": "VASP 6.6.1, with our DFT code for the band edges and the permittivity, and pydefect 0.10.1 for the correction", "known_error": "This sort of defect wasn't checked systematically, but donors' levels deeper than 0.1 eV were 0.4 eV from measured ones on average, and anion vacancies' 0.6 eV; any level at which the 4f shell of Pr gains or loses an electron is missing, and so is any charge that needs one; formation energies were 0.5 eV off for Schottky and Frenkel pairs, nearly all in halides, and a like calculation of neutral oxygen vacancies was 0.8 eV off."}, "notes": ["Charges from +1 to −1 were calculated, in a supercell of 64 atoms whose images lie 9.7 Å apart. There, at one mean-value k-point, away from Γ, VASP relaxed nine defect structures with PBEsol, and then, with r²SCAN, the best at each charge that the defect held. A relaxation stops, often at its first step in the second functional, once it is predicted to gain under 4 meV more in the first or 8 meV in the second, and that gain is counted. One that runs out of steps may have up to 50 meV left. The size correction (after Kumagai and Oba) uses a static permittivity of 9.3 to 10.2 by axis.", "Only the nearest neighbours are listed, so longer bonds may be left out.", "The remaining notes are on the crystal's structure and ground state.", "The gap in r²SCAN is typically 20 to 30% too narrow, by our tests."], "caution": "Some of these results are doubtful; see the notes after them.", "values": {"host_band_gap_eV": 2.18, "stable_charges": [1, 0], "transition_levels": [{"charges": "+1/0", "above_valence_band_eV": 2.15, "below_conduction_band_eV": 0.03, "kind": "shallow donor"}], "formation_energy_with_fermi_level_at_valence_band_top_eV": {"+1": -0.52, "0": 1.63}, "formation_energy_with_fermi_level_in_mid_gap_eV": 0.57, "growth_for_these_energies": {"chemical_potentials_from_elements_at_0_K_eV": {"Pr": -2.72, "Mg": -1.35}, "in_equilibrium_with": ["elemental Sn", "solid Mg₃N₂ from the Materials Project", "solid PrN from the Materials Project"]}}, "structure": {"cell": {"a": 4.83, "c": 9.564}, "sites": [["Mg", "4a", 0, 0, 0], ["Sn", "4b", 0, 0, 0.5], ["N", "8d", 0.254, 0.25, 0.125]], "relaxed_in": "r²SCAN", "starting_structure": "a calculated one from the Open Quantum Materials Database"}, "ground_state": {"method": "r²SCAN", "program": "our DFT code", "energy_above_hull_meV_per_atom": 21, "magnetic_order": "none"}, "notes_on_the_results": {"notes": ["Aligned by the mean electrostatic potential, HSE06's valence-band top lies 0.54 eV below r²SCAN's, and its conduction-band bottom 0.12 eV above r²SCAN's, whose gap is 1.51 eV with the supercell's settings. These values leave out spin–orbit coupling, which hardly changes the ground state's gap. Unless it is said below, a deep level stays put while those edges move, so its depth changes by that edge's shift.", "The level (+1/0) is shallow: no deeper state of its electron was found by a search that began in PBEsol, and a hydrogen-like model with a calculated band mass of 0.18 free-electron masses binds it by roughly 0.027 eV.", "At a charge of +1, it has 4 N at 2.31 Å, where Mg had 4 N at 2.10 Å.", "By these energies the crystal can't form from N₂ at 1000 K and 1 bar (−1.03 eV for N), so the growth that needs the least of that gas is taken, whether or not it is the best.", "The 4f electrons of Pr are held in the core, so any band edge, level or trapping that they would bring is left out. At a charge of −1 the extra electrons spread widely from each of the search's usual starting structures that settled in PBEsol, whose conduction band lies too low. So three distorted starting structures were relaxed again at a k-point where that band lies 0.89 eV higher. None gave a settled structure with those electrons localised in the gap. A DX centre isn't ruled out.", "With the Fermi level less than 0.52 eV above the valence-band top its energy is below zero, so it would form until it had pushed the Fermi level back.", "The remaining notes are on the crystal's structure and ground state.", "The crystal lies 21 meV per atom above another structure of this formula, one from the Materials Project in space group Pna2_1."]}, "run_times": {"this_property": ["Our DFT code, HSE06 single point (8 atoms, 147 k-points): 7.6 min on 16 vCPUs (AMD EPYC).", "Our DFT code, r²SCAN single point with band energies (8 atoms, 6×6×6 k-mesh, bands at 4 k-points): 8 s on 4 vCPUs (AMD EPYC).", "Our DFT code, r²SCAN DFPT Γ-point phonons, permittivity and Born charges with their ground state (8 atoms, 200 k-points, further k-points of its own for the field's response): 28 s on 16 vCPUs (AMD EPYC).", "pydefect, finite-size charge corrections, 8 runs: 2 s each on 4 vCPUs, summing to 16 s.", "Its runs, timed or not, include those on the perfect crystal, and any on an element, but not those behind its hull of competing phases."]}}